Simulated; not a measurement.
{"formula": "BaMn2Ga9", "space_group": "P6/mmm", "property": "relaxed structure and formation energy", "method": {"name": "r²SCAN", "program": "dft", "known_error": "On magnetic metals in our tests, it missed measured formation enthalpies by 0.08 eV per atom and volumes by 2% on average. Its competing phases and elements may have used any of our builds. Put on one zero, their energies agreed within 0.13 meV per atom in nine of ten, but about one magnetic run in fifty ended in another state."}, "notes": ["A learned potential took the relaxation's first steps, and DFT finished it. No distortion of lower symmetry was looked for, except any that an order of spins or orbitals brings, so the crystal may be unstable against one.", "The hull is built from a list of measured and predicted phases of these elements, in the same method. Most of those were relaxed by a learned potential and then loosely by DFT, which in a few left the potential's cell as it was.", "In our tests the cohesive energies of 22 transition metals missed by 0.4 eV per atom on average, and a compound carries its elements' errors in proportion.", "The states at the Fermi level are averaged over about 0.1 eV.", "A label such as Ga1 counts that element's sites, in the structure's order.", "The formation energy is relative to bcc Ba, antiferromagnetic δ-Mn (lower in r²SCAN than its usual form) and α-Ga.", "Our list of phases has no other structure of this formula, so none was compared.", "r²SCAN can give a metal moments that are too large, or that the real one lacks, and can choose the wrong order."], "values": {"formation_energy_eV_per_atom": -0.224, "energy_above_hull_meV_per_atom": 86, "cohesive_energy_eV_per_atom": 3.06, "band_gap_eV": 0.0, "states_at_fermi_level_per_eV_per_atom": 0.42, "unenhanced_sommerfeld_coefficient_mJ_per_K2_per_mol_of_atoms": 0.99, "density_g_per_cm3": 6.44, "volume_Å3_per_atom": 18.8, "magnetic_order": "antiferromagnetic", "kind_of_order_is_decided_in_this_method": true, "net_moment_μB_per_formula_unit": 0.0, "dimensions_of_bonding": 3, "is_polar": false, "nearest_neighbours_Å": {"Mn–Ga": 2.35, "Ba–Ga": 3.55}, "neighbours": {"Ba": "12 Ga at 3.55 Å and 2 Ba at 3.93 Å", "Mn": "9 Ga (3 at 2.35 and 6 at 2.63 Å) [tricapped trigonal prism]", "Ga1": "2 Mn at 2.35 Å (180° apart) and 8 Ga at 2.89 Å", "Ga2": "2 Mn at 2.63 Å, 8 Ga (4 at 2.89, 2 at 2.96 and 2 at 3.02 Å) and 2 Ba at 3.55 Å"}, "shortest_distances_of_other_pairs_Å": {"Mn–Mn": 3.93}, "lowest_mixture_of_other_formulas": [{"formula": "BaGa4", "space_group": "I4/mmm", "share_of_atoms": 0.417, "formation_energy_eV_per_atom": -0.509, "structure_is_from": "the Materials Project"}, {"formula": "MnGa4", "space_group": "Im-3m", "share_of_atoms": 0.417, "formation_energy_eV_per_atom": -0.14, "structure_is_from": "the Materials Project"}, {"formula": "MnGa", "space_group": "P4/mmm", "share_of_atoms": 0.167, "formation_energy_eV_per_atom": -0.236, "structure_is_from": "the Materials Project"}], "energy_above_that_mixture_meV_per_atom": 86}, "structure": {"cell": {"a": 8.14, "c": 3.932}, "sites": [["Ba", "1a", 0, 0, 0], ["Mn", "2c", "1/3", "2/3", 0], ["Ga", "3f", 0.5, 0, 0], ["Ga", "6m", 0.2098, 0.4196, 0.5]], "relaxed_in": "r²SCAN", "before_relaxation": {"source": "a calculated one, made by putting other elements into a structure from the Materials Project or the Crystallography Open Database and relaxing it with the learned potential PET-OMat", "space_group": "P6/mmm", "cell": {"a": 8.217, "c": 3.85}, "sites": [["Ba", "1a", 0, 0, 0], ["Mn", "2c", "1/3", "2/3", 0], ["Ga", "3f", 0.5, 0, 0], ["Ga", "6m", 0.2088, 0.4176, 0.5]]}}, "run_times": {"relaxation_and_ground_state": ["The learned potential PET-OMat, first guess at the structure, which DFT may not use (12 atoms): 10 s on 4 vCPUs (AMD EPYC).", "r²SCAN single point, 7 runs (12 atoms): from 12 s (250 k-points, light settings) to 32 s (250 k-points, spin-polarised, light settings) on 4 vCPUs (AMD EPYC), summing to 2.4 min.", "r²SCAN single point, 12 runs (spin-polarised): from 9 s (24 atoms, 5×5×5 k-mesh, light settings) to 31 s (24 atoms, 180 k-points, light settings) on 16 vCPUs (AMD EPYC), summing to 3.5 min.", "r²SCAN relaxation, 2 runs (12 atoms, 250 k-points, spin-polarised, 5 steps): 18 to 22 s each on 16 vCPUs (AMD EPYC).", "r²SCAN single point with band energies (12 atoms, 468 k-points, bands at 108 k-points, spin-polarised): 43 s on 16 vCPUs (AMD EPYC).", "Together these used 88 vCPU-minutes."]}}